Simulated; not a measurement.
{"material": "amorphous SiO₂/largely crystalline HfO₂ with an oxide layer of 75% Po and 25% Ta", "family": "dipole layers between amorphous silica and largely crystalline hafnia", "design": {"dopant": "Po", "codopant": "Ta", "share": 25}, "added_cations_1e14_per_cm2": {"Po": 5.44, "Ta": 1.81}, "method": "Learned potentials made this structure. NEP89 quenched the two films, and PET-MAD relaxed them, and then, with every mass set to 25 u, melted the middle of the stack at 5000 K, held it at 3200 K for 4.5 ps, cooled it to 1400 K in 9 ps and then to 100 K, and relaxed it. r²SCAN at 500 eV (PAW, Γ point, dipole correction) then relaxed it for up to 12 steps, towards 0.12 eV/Å. Atoms tagged 0 stayed where the potentials put them, and those tagged 2 moved as one body. The undoped stacks' and crystalline oxides' values were calculated beforehand in the DFT code, with the same PAW files. A threshold shift is the vacuum step of a blank, which is the same stack with a layer of HfO₂, less this stack's.", "check_against_measurements": "This method missed its check: for six elements, differences between mean shifts were 0.32 V off, where 0.25 was allowed and predicting no change gives 0.44. That supports a large change's direction, and not its size. The other quantities are unchecked. No measured shift was compared for Po.", "limits": "There is no silicon channel, gate metal or fixed charge, and the layer was put at the interface by hand. The potentials have no explicit long-range electrostatics. PET-MAD's energies favour large dipoles more than r²SCAN's do, so it probably exaggerates differences between layers. The slab's free faces can set its gap. The melt's height is fixed by an assumed volume for each oxide, which the added thickness mostly repeats.", "note": "This is one small glass. Its step scatters from glass to glass by 0.6 to 1.2 V, depending on the layer, so only the mean of many is a prediction. A state's shares are as the DFT code divides it among the atoms, and another division would give other shares.", "zero_of_the_shifts": "The blank only adds HfO₂ to HfO₂, which should shift nothing, yet its vacuum step lies 0.26 ± 0.05 V from that of the stack with no layer, for an unknown cause. So the zero of these shifts is unsure by about that much, and those from the blank were mostly more negative than the measured ones.", "threshold_shift_of_all_cells_V": {"mean": -0.857, "standard_error": 0.063, "cells": 126, "mean_from_the_stack_with_no_layer": -0.587}, "r2SCAN": {"vacuum_step_hafnia_less_silica_eV": 1.147, "slab_gap_eV": 1.801, "highest_filled_state_shares": {"O": 0.95, "Si": 0.0, "Hf": 0.05, "Po": 0.0, "Ta": 0.0}, "lowest_empty_state_shares": {"O": 0.46, "Si": 0.06, "Hf": 0.0, "Po": 0.48, "Ta": 0.0}, "threshold_shift_V": -1.601, "largest_force_left_eV_per_angstrom": 0.829, "dopants": {"Po": {"effective_coordination_number": 3.77, "oxygen_bond_angstrom": 2.095, "share_of_its_oxygens_on_Si": 0.45, "share_of_its_oxygens_on_Hf": 0.35}, "Ta": {"effective_coordination_number": 4.31, "oxygen_bond_angstrom": 1.891, "share_of_its_oxygens_on_Si": 0.0, "share_of_its_oxygens_on_Hf": 0.7}}, "Si_O_Si_bridges": 41, "oxygens_on_one_Si": 14, "O_O_bonds": 0}, "structure_from_the_learned_potentials": {"cell_angstrom": [10.5, 10.5, 30.0], "elements": "O O Si Si Si O O O Si O O Si O O Si O Si O Si Si O O O O O Si O Si O O O O Si O Si Si O O Si O O O O Si O O O O O O Si O O Si O O O O O O Si O Si O Si Si O O O Si Si O O O O O O O Hf O O Hf O Hf O Hf Hf O Hf O Hf Hf O O Hf O O O Hf O O O O O O Hf O O Hf O O Hf O O Hf O Hf O Hf O Hf Hf Hf O Hf O Hf O O O Hf O O O O O O O O O Hf O O Hf Po Po O O O O Po O O Po Po O O O O O O Ta O Ta O Po O O O", "tags": "1110001110011001101110100001111000000010001001111010111100111110101110002211112111212211122112112221222112211121111121111221221112121211221111121111111111111111111111111", "positions_angstrom": [[4.108, 8.779, 10.169], [5.192, 2.436, 14.069], [0.858, 6.544, 10.798], [5.177, 0.056, 6.887], [10.236, 8.836, 7.272], [8.065, 0.122, 8.586], [4.723, 6.385, 10.095], [0.366, 0.762, 9.913], [7.305, 9.785, 11.611], [1.141, 4.42, 7.666], [4.697, 5.555, 5.706], [0.709, 3.441, 11.209], [5.95, 10.386, 10.943], [2.021, 5.082, 5.301], [1.091, 3.98, 6.1], [2.216, 7.309, 11.194], [2.436, 9.791, 15.9], [6.965, 6.523, 6.849], [9.474, 10.445, 9.569], [4.766, 4.875, 9.516], [0.985, 6.416, 9.193], [5.476, 10.496, 8.45], [8.099, 6.826, 9.254], [4.266, 1.364, 6.487], [8.49, 2.088, 6.857], [3.159, 6.142, 5.832], [2.283, 10.496, 5.516], [4.707, 10.243, 9.895], [0.851, 5.038, 11.341], [1.81, 2.749, 10.215], [4.36, 7.28, 12.511], [9.384, 10.019, 6.476], [2.674, 8.983, 6.03], [4.204, 9.258, 6.607], [2.622, 1.268, 6.5], [8.585, 3.684, 6.513], [8.774, 4.814, 7.693], [2.877, 6.382, 7.419], [1.916, 1.247, 9.624], [6.706, 0.15, 6.28], [2.934, 7.616, 5.148], [1.292, 8.655, 6.861], [8.615, 4.878, 14.499], [8.154, 0.487, 7.008], [1.854, 2.555, 5.921], [8.704, 10.341, 10.968], [3.177, 4.618, 9.294], [2.352, 0.714, 16.742], [8.028, 2.17, 14.715], [9.471, 7.399, 7.08], [4.178, 6.0, 13.522], [7.084, 4.106, 5.922], [7.927, 5.468, 11.473], [8.262, 1.336, 13.374], [7.67, 2.62, 12.364], [2.329, 8.402, 16.737], [10.009, 3.853, 5.667], [5.543, 4.683, 8.07], [1.25, 9.824, 14.744], [9.93, 7.234, 11.191], [8.348, 6.944, 10.851], [7.352, 0.026, 13.055], [10.284, 10.495, 14.896], [2.164, 1.002, 8.059], [3.842, 7.425, 10.993], [2.068, 5.464, 8.482], [9.812, 0.787, 13.52], [3.375, 0.693, 10.224], [5.495, 3.876, 10.573], [8.352, 6.4, 7.712], [6.032, 5.204, 6.596], [10.206, 9.215, 8.853], [9.422, 3.226, 23.208], [1.916, 10.086, 22.589], [2.163, 1.599, 21.058], [2.957, 8.3, 21.098], [3.818, 5.505, 17.378], [6.38, 2.388, 19.528], [3.359, 8.487, 23.037], [4.534, 2.38, 17.504], [7.741, 4.201, 21.21], [6.585, 2.758, 17.504], [10.001, 8.57, 24.852], [5.798, 3.637, 21.789], [1.947, 1.491, 24.514], [3.128, 1.45, 22.851], [0.821, 1.858, 17.794], [4.964, 5.496, 22.098], [4.331, 1.421, 15.753], [4.176, 3.268, 23.003], [8.734, 1.307, 23.003], [9.407, 9.861, 20.13], [7.291, 7.05, 19.042], [6.858, 4.642, 23.748], [5.937, 0.108, 22.085], [9.894, 6.375, 19.374], [9.813, 6.92, 22.966], [7.26, 7.633, 24.779], [5.984, 6.506, 23.827], [8.314, 1.723, 17.944], [9.927, 10.061, 22.712], [1.552, 3.442, 22.714], [2.028, 8.538, 24.667], [6.865, 1.978, 22.533], [4.609, 4.018, 19.949], [0.673, 6.813, 24.427], [1.77, 6.702, 22.729], [0.624, 3.636, 16.673], [6.398, 7.778, 20.737], [0.469, 8.631, 20.431], [1.939, 4.917, 24.737], [4.032, 1.953, 19.432], [8.937, 1.234, 20.924], [2.282, 2.926, 18.886], [8.075, 0.024, 16.838], [6.319, 1.136, 16.302], [8.767, 5.13, 22.968], [8.01, 4.315, 18.277], [1.197, 3.45, 20.668], [4.822, 6.961, 19.643], [0.907, 6.662, 20.713], [3.07, 5.063, 23.028], [0.559, 3.275, 24.408], [9.885, 6.696, 16.691], [8.429, 8.429, 23.374], [9.943, 1.31, 24.695], [2.05, 10.0, 20.428], [10.415, 4.927, 21.349], [6.0, 9.674, 20.379], [7.426, 10.223, 23.372], [6.758, 3.842, 14.33], [9.963, 5.1, 24.748], [10.307, 2.987, 19.303], [5.444, 8.278, 22.59], [7.428, 6.729, 22.326], [3.479, 0.088, 19.226], [3.989, 6.653, 24.089], [4.355, 10.41, 23.275], [0.807, 5.56, 14.564], [8.22, 8.727, 21.228], [8.356, 2.883, 19.845], [4.717, 1.609, 21.327], [2.471, 5.085, 20.877], [0.735, 10.16, 24.302], [2.053, 6.334, 16.498], [8.886, 7.033, 14.875], [1.971, 6.435, 18.915], [6.529, 9.222, 16.925], [9.098, 9.433, 15.298], [1.155, 2.878, 12.664], [5.754, 7.709, 15.982], [10.186, 0.951, 16.214], [0.597, 0.367, 19.169], [7.706, 3.625, 10.561], [0.028, 3.742, 14.748], [2.746, 2.425, 14.729], [6.888, 7.89, 14.331], [3.262, 4.821, 12.839], [7.451, 8.156, 11.478], [7.498, 6.582, 16.397], [3.489, 6.586, 14.872], [3.731, 5.591, 19.291], [8.73, 9.518, 18.363], [8.578, 6.125, 18.164], [3.938, 9.979, 15.276], [3.38, 2.784, 12.871], [9.728, 3.116, 10.69], [5.634, 5.353, 13.724], [6.277, 4.111, 16.127]]}, "structure_after_r2SCAN": {"cell_angstrom": [10.5, 10.5, 30.0], "elements": "O O Si Si Si O O O Si O O Si O O Si O Si O Si Si O O O O O Si O Si O O O O Si O Si Si O O Si O O O O Si O O O O O O Si O O Si O O O O O O Si O Si O Si Si O O O Si Si O O O O O O O Hf O O Hf O Hf O Hf Hf O Hf O Hf Hf O O Hf O O O Hf O O O O O O Hf O O Hf O O Hf O O Hf O Hf O Hf O Hf Hf Hf O Hf O Hf O O O Hf O O O O O O O O O Hf O O Hf Po Po O O O O Po O O Po Po O O O O O O Ta O Ta O Po O O O", "tags": "1110001110011001101110100001111000000010001001111010111100111110101110002211112111212211122112112221222112211121111121111221221112121211221111121111111111111111111111111", "positions_angstrom": [[4.199, 8.779, 10.209], [4.757, 2.676, 14.668], [0.922, 6.548, 10.822], [5.177, 0.056, 6.887], [10.236, 8.836, 7.272], [8.065, 0.122, 8.586], [4.728, 6.364, 10.066], [0.356, 0.792, 9.868], [7.338, 9.835, 11.627], [1.141, 4.42, 7.666], [4.697, 5.555, 5.706], [0.682, 3.44, 11.318], [5.998, 10.451, 10.934], [2.021, 5.082, 5.301], [1.091, 3.98, 6.1], [2.29, 7.305, 11.22], [2.003, 10.198, 16.621], [6.965, 6.523, 6.849], [9.475, 10.456, 9.564], [4.762, 4.845, 9.514], [1.021, 6.434, 9.209], [5.476, 10.496, 8.45], [8.123, 6.822, 9.268], [4.266, 1.364, 6.487], [8.49, 2.088, 6.857], [3.159, 6.142, 5.832], [2.283, 10.496, 5.516], [4.735, 10.258, 9.913], [0.927, 5.038, 11.349], [1.799, 2.712, 10.352], [4.533, 7.278, 12.49], [9.384, 10.019, 6.476], [2.674, 8.983, 6.03], [4.204, 9.258, 6.607], [2.622, 1.268, 6.5], [8.585, 3.684, 6.513], [8.774, 4.814, 7.693], [2.877, 6.382, 7.419], [1.926, 1.26, 9.641], [6.706, 0.15, 6.28], [2.934, 7.616, 5.148], [1.292, 8.655, 6.861], [8.367, 4.926, 15.118], [8.154, 0.487, 7.008], [1.854, 2.555, 5.921], [8.73, 10.405, 10.983], [3.167, 4.59, 9.278], [1.812, 1.157, 17.374], [7.464, 1.927, 15.11], [9.471, 7.399, 7.08], [4.404, 6.153, 13.676], [7.084, 4.106, 5.922], [7.98, 5.533, 11.548], [8.019, 1.324, 13.75], [7.66, 2.707, 12.801], [2.03, 8.828, 17.484], [10.009, 3.853, 5.667], [5.543, 4.683, 8.07], [0.831, 10.025, 15.484], [9.99, 7.245, 11.187], [8.401, 6.973, 10.866], [7.321, 0.012, 13.1], [9.862, 10.673, 15.536], [2.164, 1.002, 8.059], [3.922, 7.413, 11.014], [2.068, 5.464, 8.482], [9.562, 0.922, 14.081], [3.379, 0.674, 10.21], [5.489, 3.862, 10.561], [8.352, 6.4, 7.712], [6.032, 5.204, 6.596], [10.206, 9.215, 8.853], [8.894, 3.517, 23.873], [1.389, 10.378, 23.254], [1.63, 1.895, 21.706], [2.337, 8.567, 21.749], [3.208, 5.848, 18.02], [5.854, 2.642, 20.16], [2.831, 8.778, 23.703], [3.97, 2.805, 18.163], [7.218, 4.475, 21.881], [6.022, 3.199, 18.187], [9.473, 8.861, 25.518], [5.284, 3.93, 22.508], [1.419, 1.783, 25.179], [2.6, 1.741, 23.516], [0.216, 2.182, 18.47], [4.425, 5.784, 22.762], [3.795, 1.881, 16.394], [3.648, 3.56, 23.669], [8.206, 1.598, 23.668], [8.775, 10.168, 20.657], [6.76, 7.52, 19.602], [6.33, 4.934, 24.414], [5.412, 0.41, 22.753], [9.321, 6.666, 20.138], [9.285, 7.211, 23.632], [6.732, 7.924, 25.444], [5.456, 6.798, 24.492], [7.791, 2.209, 18.414], [9.4, 10.353, 23.378], [1.024, 3.733, 23.38], [1.5, 8.829, 25.333], [6.328, 2.27, 23.227], [4.102, 4.32, 20.579], [0.146, 7.104, 25.093], [1.243, 6.993, 23.394], [0.131, 3.889, 17.256], [5.857, 8.086, 21.41], [-0.14, 8.946, 21.034], [1.412, 5.208, 25.402], [3.468, 2.215, 20.096], [8.336, 1.492, 21.549], [1.717, 3.227, 19.554], [7.503, 0.439, 17.252], [5.751, 1.582, 16.966], [8.239, 5.421, 23.634], [7.358, 4.72, 19.042], [0.654, 3.762, 21.345], [4.306, 7.211, 20.298], [0.336, 7.015, 21.48], [2.543, 5.354, 23.694], [0.031, 3.566, 25.074], [9.526, 6.99, 17.459], [7.902, 8.721, 24.039], [9.415, 1.601, 25.361], [1.455, 10.289, 21.093], [9.902, 5.234, 22.063], [5.424, 9.962, 21.044], [6.899, 10.514, 24.037], [6.526, 3.85, 14.921], [9.436, 5.392, 25.414], [9.744, 3.306, 19.976], [4.916, 8.569, 23.256], [6.896, 7.025, 22.978], [2.881, 0.378, 19.866], [3.461, 6.944, 24.754], [3.827, 10.702, 23.941], [0.585, 5.854, 15.252], [7.671, 9.043, 21.859], [7.792, 3.168, 20.511], [4.185, 1.907, 21.974], [1.916, 5.412, 21.485], [0.207, 10.451, 24.967], [1.391, 6.826, 17.435], [8.52, 7.161, 15.502], [1.37, 6.79, 19.558], [6.1, 9.56, 16.893], [8.692, 9.585, 15.829], [0.997, 2.973, 12.825], [5.378, 7.801, 16.461], [9.657, 1.194, 16.79], [0.003, 0.668, 19.804], [7.661, 3.598, 10.952], [-0.066, 4.014, 15.271], [2.282, 2.976, 15.184], [6.609, 7.683, 14.829], [3.159, 5.115, 13.226], [7.517, 8.206, 11.485], [7.188, 6.798, 17.024], [3.946, 6.87, 15.045], [3.212, 5.858, 19.946], [8.067, 9.976, 18.869], [8.048, 6.474, 18.88], [3.424, 10.484, 15.895], [3.122, 3.124, 13.367], [9.69, 3.171, 10.761], [5.702, 5.185, 13.704], [5.896, 4.414, 16.601]]}, "run_times": ["melt and quench of 2 cells with the learned potential PET-MAD, 64 runs (169 atoms): 2,143 to 4,948 s each on 4 vCPUs (AMD EPYC, Intel Xeon).", "r²SCAN relaxation, 128 runs (169 atoms): 543 to 2,041 s each on 16 vCPUs (AMD EPYC, Intel Xeon).", "HSE06 single point, 4 runs (169 atoms): 779 to 1,603 s each on 16 vCPUs (AMD EPYC)."]}